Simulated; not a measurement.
{"formula": "Co3Si", "space_group": "Fm-3m", "property": "magnetic moments under pressure", "method": {"name": "r²SCAN, from cells of slightly less and more volume with the shape and atoms relaxed, at 0 K", "program": "dft", "known_error": "In our tests of r²SCAN on three strongly magnetic metals, the net moment's fall with pressure was within 12% of the measured one in two of them, but three times too small in YFe₂, and in 29 crystals whose d ln m/d ln V was 1 or more, another meta-GGA found no magnetic order in half, and typically differed by a factor of two in the rest."}, "notes": ["The remaining notes are on the crystal's structure and ground state.", "r²SCAN can give a metal moments that are too large, or that the real one lacks, and can choose the wrong order."], "values": {"log_moment_slope_with_log_volume": 0.91, "hydrostatic_bulk_modulus_GPa": 225}, "structure": {"cell": {"a": 5.543}, "sites": [["Co", "4a", 0, 0, 0], ["Co", "8c", 0.25, 0.25, 0.25], ["Si", "4b", 0.5, 0.5, 0.5]], "relaxed_in": "r²SCAN", "starting_structure": "a calculated one from the Open Quantum Materials Database"}, "ground_state": {"method": "r²SCAN", "program": "dft", "energy_above_hull_meV_per_atom": 0, "magnetic_order": "ferromagnetic"}, "notes_on_the_results": {"notes": ["With 2% less and more volume (steps of 0.02 in ln V), and the shape and atoms relaxed, in the same magnetic order, the pressure changes by +4.70 and −4.29 GPa, which is a bulk modulus of 225 GPa.", "The integral of the spin density's size, which is 1.25 μB per atom, changes by −1.84% when squeezed and by +1.81% when stretched, so d ln m/d ln V is 0.91. The net moment changes by −0.080 and +0.077 μB per formula unit."]}, "run_times": {"this_property": ["r²SCAN relaxation in a fixed cell, 3 runs (4 atoms, 17×17×17 k-mesh, spin-polarised, 1 step): 7 to 9 s each on 16 vCPUs (AMD EPYC), summing to 24 s."]}}